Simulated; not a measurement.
{"formula": "Pd5PtAs", "space_group": "P4/mmm", "property": "relaxed structure and formation energy", "method": {"name": "r²SCAN", "program": "dft", "known_error": "On alloys and other crystals with few anions or none in our tests, it missed measured formation enthalpies by 0.05 eV per atom and volumes by 1.5% on average. Its competing phases and elements may have used any of our builds. Put on one zero, their energies agreed within 0.13 meV per atom in nine of ten, but about one magnetic run in fifty ended in another state."}, "notes": ["A learned potential took the relaxation's first steps, and DFT finished it. No distortion of lower symmetry was looked for, except any that an order of spins or orbitals brings, so the crystal may be unstable against one.", "The values with spin–orbit coupling rest on a further run, with no atom moved. All the others leave it out.", "The hull is built from a list of measured and predicted phases of these elements, in the same method. Most of those were relaxed by a learned potential and then loosely by DFT, which in a few left the potential's cell as it was.", "In our tests the cohesive energies of 22 transition metals missed by 0.4 eV per atom on average, and a compound carries its elements' errors in proportion.", "The states at the Fermi level are averaged over about 0.1 eV.", "A label such as Pd1 counts that element's sites, in the structure's order.", "The formation energy is relative to fcc Pd (ferromagnetic in r²SCAN, unlike the real metal; the moments lower that metal by about 10 meV per Pd atom), fcc Pt and black As (not its usual form)."], "structure": {"cell": {"a": 3.946, "c": 7.032}, "sites": [["Pd", "1a", 0, 0, 0], ["Pd", "4i", 0, 0.5, 0.2869], ["Pt", "1c", 0.5, 0.5, 0], ["As", "1d", 0.5, 0.5, 0.5]], "relaxed_in": "r²SCAN", "before_relaxation": {"source": "a calculated one from the Alexandria database", "space_group": "P4/mmm", "cell": {"a": 3.987, "c": 7.093}, "sites": [["Pd", "1a", 0, 0, 0], ["Pd", "4i", 0, 0.5, 0.2868], ["Pt", "1c", 0.5, 0.5, 0], ["As", "1d", 0.5, 0.5, 0.5]]}}, "values": {"formation_energy_eV_per_atom": -0.219, "energy_above_hull_meV_per_atom": 17, "cohesive_energy_eV_per_atom": 4.37, "band_gap_eV": 0.0, "states_at_fermi_level_per_eV_per_atom": 0.55, "unenhanced_sommerfeld_coefficient_mJ_per_K2_per_mol_of_atoms": 1.29, "density_g_per_cm3": 12.17, "volume_Å3_per_atom": 15.64, "magnetic_order": "none", "formation_energy_with_spin_orbit_eV_per_atom": -0.214, "band_gap_with_spin_orbit_eV": 0.0, "states_at_fermi_level_with_spin_orbit_per_eV_per_atom": 0.61, "dimensions_of_bonding": 3, "is_polar": false, "nearest_neighbours_Å": {"Pd–As": 2.48, "Pd–Pt": 2.79}, "neighbours": {"Pd1": "4 Pt at 2.79 Å and 8 Pd at 2.82 Å [cuboctahedron]", "Pd2": "2 As at 2.48 Å (106° apart), 7 Pd (4 at 2.79, 2 at 2.82 and 1 at 3.00 Å) and 2 Pt at 2.82 Å", "Pt": "12 Pd (4 at 2.79 and 8 at 2.82 Å) [cuboctahedron]", "As": "8 Pd at 2.48 Å [AsPd₈ cube]"}, "shortest_distances_of_other_pairs_Å": {"Pt–Pt": 3.95}, "lowest_mixture_of_other_formulas": [{"formula": "Pd5As", "space_group": "C2/m", "share_of_atoms": 0.714, "formation_energy_eV_per_atom": -0.273, "structure_is_from": "the Materials Project"}, {"formula": "PdPt3", "space_group": "Cmmm", "share_of_atoms": 0.191, "formation_energy_eV_per_atom": -0.03, "structure_is_from": "Alexandria"}, {"formula": "Pd3As", "space_group": "I-4", "share_of_atoms": 0.095, "formation_energy_eV_per_atom": -0.368, "structure_is_from": "the Materials Project"}], "energy_above_that_mixture_meV_per_atom": 17}, "notes_on_the_results": {"notes": ["No lower state came from starting with parallel or opposed spins."]}, "run_times": {"relaxation_and_ground_state": ["The learned potential PET-MAD, first guess at the structure, which DFT may not use (7 atoms): 15 s on 4 vCPUs (Intel Xeon).", "r²SCAN single point, 12 runs: from 6 s (7 atoms, 294 k-points, light settings) to 26 s (14 atoms, 196 k-points, spin-polarised, light settings) on 4 vCPUs, summing to 2.5 min.", "r²SCAN single point (14 atoms, 192 k-points, spin-polarised, light settings): 11 s on 16 vCPUs (AMD EPYC).", "r²SCAN relaxation (7 atoms, 384 k-points, 4 steps): 15 s on 4 vCPUs (AMD EPYC).", "r²SCAN relaxation (7 atoms, 810 k-points, 4 steps): 6 s on 16 vCPUs (AMD EPYC).", "r²SCAN single point with band energies (7 atoms, 392 k-points, bands at 205 k-points): 11 s on 4 vCPUs (AMD EPYC).", "r²SCAN single point with density of states (7 atoms, 216 k-points, 1,728-point k-mesh for the density of states): 14 s on 4 vCPUs (AMD EPYC).", "r²SCAN+SOC single point with density of states (7 atoms, 216 k-points, 1,728-point k-mesh for the density of states): 11 s on 16 vCPUs (AMD EPYC).", "Together these used 21 vCPU-minutes."]}}